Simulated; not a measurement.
{"formula": "Mn3O5F", "space_group": "P2/m", "property": "plasma frequency and Fermi velocity", "method": {"name": "r²SCAN+U (U = 1.7 eV on Mn)", "program": "The DFT code and BoltzTraP2 26.3.1", "known_error": "In our tests on 28 metals, its plasma frequencies missed the measured ones by 13% in the median and were mostly too high, most of all in the magnets Fe and FeSn, at 1.7 and 2.6 times the measured."}, "notes": ["BoltzTraP2 interpolated the bands from 817 irreducible k-points. The sums over the Fermi surface are at 300 K, without spin–orbit coupling. The plasma frequency is Drude's, unscreened. All electrons are taken to have one mean free path λ, which isn't calculated. Correlations that make electrons heavier are left out.", "These figures depend on the U, and this method can leave a real Mott insulator metallic.", "These are the figures of the magnetic order that is given, and can change much with that order.", "The remaining notes are on the crystal's structure and ground state.", "r²SCAN+U can choose the wrong magnetic order, or give one to a crystal that really has none."], "caution": "The crystal's structure or ground state is in some doubt; see the notes after the results.", "values": {"plasma_frequency_eV": 2.21, "rms_fermi_velocity_1e5_m_per_s": 3.33, "resistivity_times_mean_free_path_1e-16_ohm_m2": 35.3, "lowest_plasma_frequency_eV": 1.64, "highest_plasma_frequency_eV": 2.69, "resistivity_times_mean_free_path_along_best_axis_1e-16_ohm_m2": 22.3, "resistivity_times_mean_free_path_along_worst_axis_1e-16_ohm_m2": 61.8, "spin_polarisation_of_current_percent": 100}, "structure": {"cell": {"a": 4.465, "b": 2.96, "c": 13.408, "beta": 92.03}, "sites": [["Mn", "1a", 0, 0, 0], ["Mn", "1h", 0.5, 0.5, 0.5], ["Mn", "2m", 0.02, 0, 0.6601], ["Mn", "2n", 0.479, 0.5, 0.8402], ["O", "2m", 0.2975, 0, 0.7703], ["O", "2m", 0.3127, 0, 0.1007], ["O", "2m", 0.3043, 0, 0.4345], ["O", "2n", 0.1866, 0.5, 0.9353], ["O", "2n", 0.2016, 0.5, 0.6012], ["F", "2n", 0.206, 0.5, 0.2661]], "relaxed_in": "r²SCAN+U (U = 1.7 eV on Mn)", "starting_structure": "a calculated one from the Materials Project"}, "ground_state": {"method": "r²SCAN+U", "program": "dft", "energy_above_hull_meV_per_atom": 38, "magnetic_order": "ferromagnetic"}, "notes_on_the_results": {"notes": ["The plasma frequency is 2.69 eV along b, 2.17 at 32° from [101] and 1.64 at 22° from [10−1], with a root mean square of 2.21.", "The resistivity times λ is 22.3 × 10⁻¹⁶ Ω m² along b, 41.9 at 35° from the normal to the bc plane and 61.8 at 17° from [10−1], with a harmonic mean of 35.3.", "The mean plasma frequency is 2.21 eV for the majority spin and 0.00 eV for the minority spin, which add in squares. In these sums the two spins have 0.17 and 0.00 states per eV and atom. With one relaxation time, the current's spin polarisation is 100%, in favour of the majority spin.", "The remaining notes are on the crystal's structure and ground state.", "The crystal comes out as a metal with its U, which suits insulators: a U favours moments, and an order of charges or orbitals that would open a gap can be missed."]}, "run_times": {"this_property": ["r²SCAN+U single point with band energies, 6 runs (18 atoms, 486 k-points, spin-polarised): from 33 s (bands at 126 k-points) to 73 s (bands at 409 k-points) on 16 vCPUs (AMD EPYC), summing to 5.7 min.", "BoltzTraP2, band interpolation and Boltzmann transport, 3 runs (18 atoms): from 2 s (6 bands, 126 irreducible k-points) to 4 s (7 bands, 817 irreducible k-points) on 4 vCPUs (Intel Xeon), summing to 9 s.", "Together these used 92 vCPU-minutes."]}}